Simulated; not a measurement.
{"formula": "SrMg2Cu2Sn2", "space_group": "R-3m", "property": "orbital make-up of the electronic states", "method": {"name": "r²SCAN, with Löwdin's projections of the states", "program": "our DFT code", "known_error": "In our tests on 61 crystals, our DFT code and VASP agreed within 0.05 eV on a centre and 1 point on a share nine times in ten, but another choice of orbitals often changes a share by 10 to 60% of itself, and typically moves a centre by 0.1 eV, or by 0.3 for an early metal's d and 0.7 for a metal's p."}, "notes": ["Our DFT code projects the states on free atoms' orbitals, made orthogonal by Löwdin's method, and our own script averages over energy, so counts and shares are approximate.", "A shell's centre is the mean energy of the middle 80% of its filled states, over all its element's atoms, and its marks are the means around their 10% and 90% points. Its count includes its share of the bonds, so a formally empty shell has one too.", "Energies are from the Fermi level, and states are counted down to −12 eV, or −17 for Sn 5s and Sn 5p. A shell may have gaps between its marks, so its centre is a mean and needn't be a level. Weight in a distant band can pull a mark far out, and the centre too.", "Densities of states are of both spins, and are converged to about 5%, except beside narrow peaks and in dips. Those at the Fermi level are averaged over about 0.1 eV, so beside a steep edge they take in its tail.", "The rest of the states lies in shells that aren't named, such as most elements' outer s, or in no orbital, as between the atoms. Most metals' empty p shells aren't projected on, so their neighbours' counts and shares take in part of that weight.", "The empty d shell of Sr is projected on for the shares, and not for the counts.", "The d shell of Sr is wide enough to take in part of the neighbours' states, so its weight at the Fermi level can be too high.", "These states are calculated without spin–orbit coupling, which would split Sn 5p."], "structure": {"cell": {"a": 4.516, "c": 26.689}, "sites": [["Sr", "3a", 0, 0, 0], ["Mg", "6c", 0, 0, 0.1365], ["Cu", "6c", 0, 0, 0.4335], ["Sn", "6c", 0, 0, 0.2501]], "relaxed_in": "r²SCAN", "starting_structure": "a calculated one from the Alexandria database"}, "values": {"filled_shells": {"Cu 3d": {"electrons_per_atom": 9.8, "centre_eV": -3.19, "lower_mark_eV": -3.8, "upper_mark_eV": -2.5}, "Sn 5s": {"electrons_per_atom": 1.6, "centre_eV": -7.78, "lower_mark_eV": -9.1, "upper_mark_eV": -3.4}, "Sn 5p": {"electrons_per_atom": 4.1, "centre_eV": -2.59, "lower_mark_eV": -4.9, "upper_mark_eV": -0.9}}, "states_at_the_fermi_level_per_eV_per_atom": 0.23, "mean_states_per_eV_per_atom_in_ranges_from_the_fermi_level": {"−1.5 to 0 eV": 0.38, "−0.3 to 0 eV": 0.24, "0 to 0.3 eV": 0.22, "0 to 1.5 eV": 0.24}, "shares_at_the_fermi_level_percent": {"Sn 5p": 35, "Sr 4d": 26, "Cu 3d": 7, "Sn 5s": 1, "the rest": 31}, "states_at_the_fermi_level_per_eV_per_atom_of_its_element": {"Sr 4d": 0.42, "Cu 3d": 0.053, "Sn 5s": 0.008, "Sn 5p": 0.28}}, "ground_state": {"method": "r²SCAN", "program": "our DFT code", "energy_above_hull_meV_per_atom": 42, "magnetic_order": "none"}, "notes_on_the_results": {"notes": ["Within 1.5 eV of the Fermi level the density of states, per eV and atom and averaged over about 0.1 eV, is highest (0.94) at −1.25 eV. Within 1.5 eV of the Fermi level it is lowest (0.15) at −0.50 eV."]}, "run_times": {"this_property": ["Our DFT code, r²SCAN single point with density of states, 2 runs (7 atoms, 9×9×9 k-mesh, 17×17×17 k-mesh for the density of states): 25 to 27 s each on 16 vCPUs (AMD EPYC).", "Of these, the runs added for the analysis of the shells (methods run: r²SCAN) used 7.2 vCPU-minutes.", "Of these, the runs added for the analysis of the Fermi level (methods run: r²SCAN) used 6.7 vCPU-minutes.", "A calculation may also rest on runs that weren't added for it."]}}